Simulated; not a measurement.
{"formula": "LiMn2I6", "space_group": "P-31m", "property": "magnetic ground state among collinear orders", "method": {"name": "r²SCAN+U+rVV10 (U = 1.7 eV on Mn)", "program": "dft", "known_error": "On oxides and halides with a U in our tests, it told rightly whether a magnet has a net moment or is an antiferromagnet in 158 of 184, missed measured ordered moments by 0.3 μB on average, and gave an order to 10 of 11 that really have none. Its competing phases and elements may have used any of our builds. Put on one zero, their energies agreed within 0.13 meV per atom in nine of ten, but about one magnetic run in fifty ended in another state."}, "notes": ["The moments are spins alone, and a site's is that within a sphere whose radius is about 0.4 of its atom's shortest bond.", "The values with spin–orbit coupling rest on a further run, with no atom moved and the spins started along c. All the others leave it out.", "The polarisation is averaged over about 0.1 eV."], "caution": "Some of these results are doubtful; see the notes after them.", "values": {"magnetic_order": "ferromagnetic", "kind_of_order_is_decided_in_this_method": true, "net_moment_μB_per_formula_unit": 9.0, "magnetisation_T": 0.35, "site_moments_μB": {"Mn": 4.51, "I": -0.05}, "spin_polarisation_at_fermi_level_percent": 100, "whole_band_gap_of_the_insulating_spin_eV": 3.27, "with_spin_orbit": {"sizes_of_spin_moments_μB": {"Mn": 4.52}, "net_spin_moment_μB_per_formula_unit": 9.16}, "without_it_on_the_same_k_points": {"sizes_of_spin_moments_μB": {"Mn": 4.51}, "net_spin_moment_μB_per_formula_unit": 9.0}, "list_of_orders": [{"order": "parallel spins", "energy_meV_per_magnetic_atom": 0}, {"order": "spins opposed in none of the Mn–Mn pairs at 4.08 Å and all at 6.85 Å", "energy_meV_per_magnetic_atom": 10.3}, {"order": "spins opposed in 1/3 of the Mn–Mn pairs at 4.08 Å and all at 6.85 Å", "energy_meV_per_magnetic_atom": 32}, {"order": "spins opposed in 2/3 of the Mn–Mn pairs at 4.08 Å and all at 6.85 Å", "energy_meV_per_magnetic_atom": 35}, {"order": "spins opposed in all of the Mn–Mn pairs at 4.08 Å and none at 6.85 Å", "energy_meV_per_magnetic_atom": 40}]}, "structure": {"cell": {"a": 7.059, "c": 6.849}, "sites": [["Li", "1a", 0, 0, 0], ["Mn", "2c", "1/3", "2/3", 0], ["I", "6k", 0.3399, 0, 0.2444]], "relaxed_in": "r²SCAN+U+rVV10 (U = 1.7 eV on Mn)", "starting_structure": "a calculated one from the Alexandria database"}, "ground_state": {"method": "r²SCAN+U+rVV10", "program": "dft", "energy_above_hull_meV_per_atom": 42}, "notes_on_the_results": {"notes": ["By their coarse meshes of k-points, the list's energies can be several meV off.", "This is the lowest state found from 17 collinear starts. The list's distances and energies, per Mn, are from rougher runs with fewer k-points, on the structure relaxed from parallel spins. With the two compared states relaxed and with the full k-points, the best other state lies 5.6 meV per Mn higher. The list leaves out further states, from +35 up.", "The electrons with a U may settle in several states, and this is the lowest that a search found in this cell.", "It is a half-metal, with its gap in the minority spin.", "The crystal comes out as a metal with its U, which suits insulators: a U favours moments, and an order of charges or orbitals that would open a gap can be missed."]}}